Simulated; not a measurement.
{"formula": "LaRu2Ge2", "space_group": "I4/mmm", "property": "phonon-limited electrical resistivity", "method": {"name": "Harmonic phonons and their coupling to the electrons by linear response in r²SCAN, without spin–orbit coupling, and then the Boltzmann equation, whose result our own script scales to the converged plasma energy", "program": "dft", "known_error": "In our tests it gave 0.35 to 1.6 times the measured resistivities of 37 compounds, and typically 0.85 times."}, "notes": ["The mesh of phonons stands for a supercell 12 Å wide. The electrons' smearing of 0.4 eV, with which the phonons were calculated, can hide a weak charge-density wave. For the sums over the Fermi surface, the phonons and their coupling were interpolated onto a much denser mesh.", "The resistivity that is given without an axis is the inverse of the conductivity's mean over directions, the mean free path is a mean too, and the plasma energy a root mean square.", "In our tests on 20 superconductors, λ in r²SCAN was typically 1.5 times the value inferred from experiment."], "caution": "Some of these results are doubtful; see the notes after them.", "structure": {"cell": {"a": 4.309, "c": 10.135}, "sites": [["La", "2a", 0, 0, 0], ["Ru", "4d", 0, 0.5, 0.25], ["Ge", "4e", 0, 0, 0.3625]], "relaxed_in": "r²SCAN", "starting_structure": "a calculated one from the Materials Project"}, "values": {"resistivity_300K_microohm_cm": 19, "resistivity_by_axis_300K_microohm_cm": {"a": 31, "c": 11}, "resistivity_rise_300K_percent_per_K": 0.36, "resistivity_77K_microohm_cm": 3.3, "resistivity_of_8nm_wire_along_best_of_three_axes_300K_microohm_cm": 21, "current_weighted_mean_free_path_300K_nm": 9.3, "drude_lifetime_300K_fs": 16, "electronic_thermal_conductivity_by_wiedemann_franz_300K_W_per_m_K": 38, "plasma_energy_eV": 4.0, "plasma_energy_by_axis_eV": {"a": 3.2, "c": 5.2}, "root_mean_square_fermi_speed_1e6_m_per_s": 0.55, "states_of_both_spins_at_fermi_level_per_eV_per_atom": 0.37, "electron_phonon_coupling_lambda": 0.25, "transport_electron_phonon_coupling": 0.27, "phonon_energy_below_which_half_of_the_transport_coupling_lies_meV": 13, "phonon_energy_below_which_half_of_the_resistivity_at_77K_lies_meV": 12}, "ground_state": {"method": "r²SCAN", "program": "dft", "energy_above_hull_meV_per_atom": 0, "magnetic_order": "none"}, "notes_on_the_results": {"notes": ["In μΩ cm, the resistivity is 1207 times the transport coupling, λ_tr, over the square of the plasma energy in eV, times 0.96 for how fully 300 K excites the phonons, and times 1.00 for the rest: the current favours the states that scatter least, and the bands change within kT of the Fermi level. The rise with temperature and the value at 77 K are by Ziman's formula, which at 77 K lay 10 to 80% above the full Boltzmann equation in our tests.", "The wire is a square one along c, the best of three directions at right angles, whose walls scatter every electron diffusely. Wires in other directions may differ: in our two tests on cubic metals, they gave up to 7% more in NiAl, and about twice as much in ReO₃.", "The mean free path isn't scaled to the converged plasma energy, and its convergence with the mesh for the Fermi surface wasn't checked. With an eighth of the points on the mesh for the Fermi surface, the resistivity comes out within 1%, and the wire's differs by under 1%. The full mesh's density of states is within 3% of the converged one. The phonons' own mesh wasn't refined. At q = (0.5, 0, 0.5) in the reciprocal axes of the cell that is given, where a distortion would double the primitive cell, the phonons are merely interpolated, so an instability there could be missed."]}, "run_times": {"this_property": ["r²SCAN single point, 2 runs (5 atoms): 3 s (128 k-points) and 12 s (972 k-points) on 4 vCPUs (AMD EPYC).", "r²SCAN relaxation (5 atoms, 400 k-points, 2 steps): 5 s on 4 vCPUs (AMD EPYC).", "r²SCAN DFPT electron–phonon coupling with its ground state, Boltzmann resistivity and Eliashberg equations (5 atoms, 432 k-points, 16-point q-mesh, 8,192-point fine k- and q-mesh): 29 min on 16 vCPUs (AMD EPYC).", "Together these used 7.8 vCPU-hours."]}}